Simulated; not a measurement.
{"material": "amorphous Sb₁₆Te₆₉Se₁₅", "nominal_atomic_percent": {"Sb": 16.0, "Se": 15.0, "Te": 69.0}, "how_its_cells_were_made": "A learned potential (a NEP) cooled 6 melts of about 100 atoms (starting temperature 1200 K) at 0.7 K/ps, under 0.3 GPa, and another, PET-MAD, annealed them. VASP, in r²SCAN+rVV10 without spin, then relaxed each glass's atoms and volume at 0 K. The melts were cooled under a load, which was chosen to bring six trial glasses near their measured densities. So fast a quench leaves more disorder than a real glass has, and the composition may really crystallise or unmix.", "cell": "Number 2 of 6. One cell's values scatter about the glass's.", "atoms_in_the_cell": {"Sb": 16, "Se": 15, "Te": 69}, "structure": {"method": "A learned potential's quench, last relaxed in r²SCAN+rVV10 by our DFT code.", "cubic_cell_side_angstrom": 15.199, "positions_angstrom": {"Sb": [[0.35, 5.16, 5.22], [7.91, 7.26, 8.84], [14.5, 8.39, 1.34], [14.64, 1.66, 14.24], [8.63, 12.35, 5.64], [10.83, 5.28, 10.48], [8.63, 0.89, 3.72], [5.97, 9.62, 2.79], [2.39, 11.59, 8.41], [3.92, 10.59, 11.58], [14.93, 14.84, 9.59], [10.52, 8.94, 11.36], [8.36, 14.88, 14.92], [10.27, 9.32, 3.27], [11.98, 0.8, 1.12], [14.88, 8.84, 6.69]], "Se": [[4.4, 13.0, 7.33], [10.79, 13.79, 5.05], [2.8, 3.38, 12.41], [8.66, 11.43, 3.2], [13.13, 14.74, 14.32], [14.89, 7.48, 4.29], [9.04, 6.66, 11.76], [5.25, 3.45, 9.0], [12.34, 7.38, 10.31], [6.73, 13.03, 0.78], [10.08, 14.25, 1.64], [9.19, 9.52, 9.2], [10.55, 3.2, 2.6], [0.37, 12.97, 7.46], [9.68, 5.53, 8.11]], "Te": [[13.57, 9.17, 13.96], [3.87, 1.62, 5.05], [1.92, 13.85, 11.0], [6.0, 9.65, 5.67], [3.25, 0.01, 2.64], [2.11, 1.04, 8.53], [2.21, 9.89, 6.08], [8.54, 3.79, 0.69], [3.71, 7.29, 15.1], [14.06, 1.75, 5.36], [12.72, 10.84, 9.67], [4.39, 1.7, 11.3], [10.1, 13.01, 9.05], [13.62, 3.87, 3.63], [3.71, 12.51, 3.04], [11.39, 1.1, 11.09], [10.94, 6.39, 14.82], [8.71, 15.18, 10.23], [7.21, 7.07, 2.48], [6.16, 11.57, 8.55], [1.07, 11.69, 3.34], [13.24, 11.0, 5.71], [12.3, 6.66, 2.03], [1.9, 7.89, 11.4], [3.74, 6.76, 8.4], [10.02, 4.56, 4.72], [13.44, 5.31, 7.33], [0.35, 12.13, 12.7], [6.59, 7.76, 15.02], [0.06, 6.08, 9.44], [3.25, 8.51, 2.55], [10.79, 9.41, 6.06], [1.88, 14.84, 6.11], [12.63, 10.84, 2.83], [6.63, 4.46, 13.75], [8.11, 7.85, 5.94], [6.8, 1.73, 1.67], [12.49, 4.39, 13.64], [5.9, 12.65, 11.13], [3.83, 6.47, 4.53], [12.68, 2.64, 7.67], [7.96, 11.05, 13.0], [4.85, 4.7, 2.73], [4.85, 13.7, 14.37], [6.7, 14.28, 4.81], [7.06, 2.0, 12.48], [10.1, 2.1, 13.51], [3.14, 2.79, 14.91], [5.93, 8.59, 11.71], [9.37, 9.65, 15.16], [11.83, 11.03, 15.08], [11.74, 14.41, 7.38], [4.21, 6.39, 12.15], [14.89, 5.8, 13.08], [2.22, 4.44, 8.83], [3.56, 11.27, 14.36], [7.68, 3.21, 5.36], [5.53, 5.24, 6.92], [14.24, 2.05, 11.43], [0.08, 9.84, 9.74], [8.58, 1.62, 7.85], [13.92, 14.81, 2.88], [0.77, 6.05, 0.42], [13.2, 12.94, 11.57], [9.7, 13.13, 12.94], [2.53, 3.08, 2.99], [5.84, 1.19, 7.96], [15.1, 12.96, 1.11], [1.89, 0.29, 14.75]]}}, "density": {"method": "The volume that VASP's r²SCAN+rVV10 gave after the learned potential's quench.", "known_error": "It was about 4% under the measured density in 32 chalcogenide glasses and films.", "g_per_cm3": 5.65}, "thermal_conductivity": {"method": "Calculated by the harmonic theory of Allen and Feldman, in r²SCAN+rVV10 without spin, by our plane-wave PAW DFT code. That relaxed the cell's atoms again at its volume, to 0.003 eV/Å, and found its force constants by perturbation theory, at 300 eV and Γ. They were interpolated to 4×4×4 wavevectors, with the long-ranged forces of the Born charges. A mode's diffusivity sums its couplings to the others by the heat flux, and we gave that sum's delta function a Gaussian's standard deviation of 0.26 meV, which is four spacings of the lower half of the modes. The modes have Bose–Einstein statistics, and the structure is frozen at every temperature. Anharmonicity, the long free paths of sound waves, any electrons' heat and a film's interfaces are left out.", "known_error": "It usually reads low, and it failed its check on changes. For about 35 chalcogenide glasses and films at room temperature, it gave a median of about 0.75 of the measured value, and 0.6 to 1.15 for eight in ten. Most bulk selenides read about 0.7, as did Ge₂Sb₂Te₅, the best-measured film, while one laboratory's films and two Te-rich glasses mostly read high. It followed the changes among bulk Ge–Ga–Se glasses, but among like tellurides it did worse than assuming none. Other temperatures are unchecked, and many such glasses soften or crystallise below 600 K.", "cautions": ["Some of these results are doubtful; see the notes after them."], "at_300_k_w_per_m_k": 0.141, "along_x_y_and_z_at_300_k_w_per_m_k": [0.14, 0.123, 0.161], "by_temperature_w_per_m_k": {"100 K": 0.134, "150 K": 0.138, "200 K": 0.14, "250 K": 0.141, "300 K": 0.141, "400 K": 0.141, "500 K": 0.142, "600 K": 0.142}, "notes_on_the_results": {"cautions": ["In this cell, some interpolated modes away from Γ are imaginary, and are left out."]}}, "dielectric_response": {"method": "Perturbation theory in r²SCAN+rVV10 by our DFT code, on one shifted k-point, with the ions' part from the harmonic modes at Γ. One soft mode can dominate that part in a cell.", "known_error": "These weren't checked against measurements, and defect levels in a quenched cell's gap can inflate them. In 99 chalcogenide cells the electronic constant was a median 6% above that of a method in VASP, and the static one 9%. In this cell, the program warned that the k-points may be too few for this response.", "electronic_dielectric_constant": 19.7, "static_dielectric_constant": 45.9, "mean_born_charges_e": {"Sb": 3.33, "Se": -1.97, "Te": -0.34}}, "run_times": ["r²SCAN+rVV10 relaxation, perturbation theory with a field and Allen–Feldman sums in our DFT code (100 atoms): 3,517 s on 16 vCPUs (AMD EPYC)."]}